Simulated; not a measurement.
{"what": "The least recoil energy that knocks MoN off a surface, as in sputtering and in the ion step of plasma atomic layer etching", "surface": "bare Mo(100), then modified (added N: 12 in the cell, or 15.2 per nm²)", "kick": "It's given to the group MoN, led by its Mo, with ligands that it shared with its neighbours, along the outward normal. All its atoms get the same velocity, whereas a real collision usually hits one. Of a recoil of the Mo alone, only 87% would be the motion of the group as a whole, so its threshold could be quite different.", "series": "Other records change the material, its ending, the modifier, its coverage, the kicked atoms or the angle.", "method": "Born–Oppenheimer molecular dynamics in plane-wave PAW DFT, with r²SCAN in VASP, a cutoff of 400 eV and no dipole correction. It has a shifted 2×2 mesh, Gaussian smearing of 0.2 eV, whose free energy it follows, and the PAW files Mo and N.", "search": "The kicked atoms are given one common velocity, and the rest start still, at 0 K. Velocity Verlet moves them on VASP's forces, with no thermostat and a time step that keeps each move under about 0.1 Å. As bonds stretch, the electrons are solved again from spin-polarised starts, and a lower state is taken. A trial near the threshold then goes back to about where that state became the lower. The energy that it still gains is added to the outward motion of the kicked atoms and their ligands. A trial ends once the leading atom has turned back, or has come clear, with whatever it carries, by 2.5 Å more than the covalent radii's sum and at least 4 Å, or by 0.8 Å less once it's over the whole slab and pulled by under 0.2 eV/Å. One that does neither in 1.6 ps or 700 steps, or that nears the slab's next image, counts as not leaving. One that is clear counts as leaving if it has energy to spare. That is its kinetic energy along the normal, less the binding that remains and the numerical drift of the total energy, of which a hot molecule, or one with atoms that weren't kicked, is charged only its rise's share. The binding comes from the slab and the fragment calculated apart, each neutral and as it stands. Kicks are tried until one that takes it off and one that doesn't lie within 6%. That assumes that a stronger kick never does less, which can fail where the atom runs into others or can take them with it. Where that seemed likely, a weaker kick was tried too.", "limits": "This is one site and one direction, and counts only the first flight. What leaves is taken to be neutral, and the electrons stay in their lowest state that was found. Their total spin is free to change, which a real flight may be too quick for, and would then cost more. There are no vibrations, which would spread the threshold, and no spin–orbit coupling, which would lower it for a heavy open-shell atom. It isn't the ion energy at which sputtering begins, since an ion passes on only part of its energy, and that has to be turned outwards.", "check_against_measurements": "Three thresholds in r²SCAN were checked against electron-beam damage. A threshold's largest part is the energy to free an atom, which was checked by 24 elements' cohesive energies, without zero-point or spin–orbit terms. In r²SCAN those are a mean of 0.36 eV (6%) off, and the differences between elements 0.51 eV (25%), of which 94% have the right sign. The three thresholds meet the marks that were set beforehand, but those differences miss theirs, of 20%, so a comparison between elemental solids is rough. Mo's own cohesive energy is 5.70 eV, 16.5% under the measured one (Kittel, 2005). Its bonds to other elements weren't checked.", "slab": "Mo₅₆N₁₂, over 79 Å². The slab was cut from the bulk crystal, with 7 atomic layers. The lowest 2 are held at the bulk's places. The modified layer is the lowest, in r²SCAN+rVV10 in our DFT code, of those that learned potentials proposed after 16,273 trial structures. A plasma leaves a layer that is less ordered, and often thicker. Its lattice is r²SCAN+rVV10's, from our DFT code. Its free atoms were relaxed in r²SCAN in VASP, to a largest force of 0.03 eV/Å.", "threshold_in_r²SCAN": {"eV": 9.36, "between_eV": [9.108, 9.609], "found": "as the middle of those two kicks, to within 2.7%", "the_Mo_leaves_just_above_it_as": "MoN", "ratio_to_the_frozen_removal_energy": 0.92}, "the_kicked_atoms": {"about": "In r²SCAN, before the kick. Bonds are judged by distance, up to 1.25 times the covalent radii's sum, but none is counted between a compound's cations, and only one for an H on a non-metal. Bader's charges scatter by about 0.1 e between like atoms.", "kicked_mass_Da": 110.0, "depth_of_the_Mo_under_the_highest_atom_Å": 1.07, "bonds_to_the_rest_Å": {"Mo–Mo": [2.73, 2.96, 2.99, 3.48, 3.51, 3.54, 3.77, 3.85], "Mo–N": [1.96, 1.99, 2.06], "N–Mo": [2.13, 2.17]}, "bonds_within_the_group_Å": {"Mo–N": [1.88]}, "Bader_charges_e": {"the_kicked_Mo": 1.66, "the_whole_group": 0.49, "mean_of_the_atoms_that_hold_it": {"Mo": 0.93, "N": -1.24}}}, "frozen_removal_energy": {"about": "The energy to take the kicked atoms far away with every atom frozen, theirs and the slab's, as single points on the r²SCAN structure. The slab and the free atoms are each neutral, and each the lowest that a few starting spins led to. The other methods start from r²SCAN's electronic states, and only rVV10 has long-range dispersion. Nothing relaxes, so it's more than a desorption energy.", "eV": {"r²SCAN": 10.17, "r²SCAN+rVV10": 10.68, "PBEsol": 11.17, "RPBE": 8.67}, "the_methods": "agree that it costs energy", "spread_eV": 2.5, "spread_%_of_r²SCAN's": 24.6, "moments_in_r²SCAN_μB": {"free MoN": 3, "the slab that is left": 0.0}}, "trials_in_r²SCAN": [{"kick_eV": 9.108, "outcome": "the Mo turned back", "after_fs": 352, "steps_calculated": 132, "highest_rise_of_the_group's_centre_Å": 3.41, "drift_of_the_total_energy_%_of_the_kick": 0.0}, {"kick_eV": 9.609, "outcome": "MoN leaves", "after_fs": 225, "steps_calculated": 99, "highest_rise_of_the_group's_centre_Å": 3.89, "kinetic_energy_along_the_normal_eV": 0.36, "binding_that_remains_eV": 0.24, "spare_eV": 0.15, "drift_of_the_total_energy_%_of_the_kick": -0.6}, {"kick_eV": 14.54, "outcome": "MoN leaves", "after_fs": 109, "steps_calculated": 50, "highest_rise_of_the_group's_centre_Å": 4.06, "kinetic_energy_along_the_normal_eV": 5.34, "binding_that_remains_eV": 0.17, "spare_eV": 5.17, "gained_by_changes_of_spin_state_eV": 0.07, "drift_of_the_total_energy_%_of_the_kick": 0.0}], "tests_of_the_method": {"The frozen removal energy in r²SCAN on a shifted 4×4 mesh": {"eV": 10.23, "difference_eV": 0.05, "difference_%": 0.5}}, "structure": {"about": "In Å, with atoms counted from 0.", "cell": [[8.893, 0.0, 0.0], [0.0, 8.893, 0.0], [0.0, 0.0, 25.1]], "symbols": ["Mo", "Mo", "Mo", "Mo", "Mo", "Mo", "Mo", "Mo", "Mo", "Mo", "Mo", "Mo", "Mo", "Mo", "Mo", "Mo", "Mo", "Mo", "Mo", "Mo", "Mo", "Mo", "Mo", "Mo", "Mo", "Mo", "Mo", "Mo", "Mo", "Mo", "Mo", "Mo", "Mo", "Mo", "Mo", "Mo", "Mo", "Mo", "Mo", "Mo", "Mo", "Mo", "Mo", "Mo", "Mo", "Mo", "Mo", "Mo", "Mo", "Mo", "Mo", "Mo", "Mo", "Mo", "Mo", "Mo", "N", "N", "N", "N", "N", "N", "N", "N", "N", "N", "N", "N"], "positions": [[0.0, 2.223, 2.0], [2.223, 4.446, 2.0], [0.0, 6.67, 2.0], [2.223, 0.0, 2.0], [4.446, 2.223, 2.0], [6.67, 4.446, 2.0], [4.446, 6.67, 2.0], [6.67, 0.0, 2.0], [0.0, 0.0, 3.572], [2.223, 2.223, 3.572], [0.0, 4.446, 3.572], [2.223, 6.67, 3.572], [4.446, 0.0, 3.572], [6.67, 2.223, 3.572], [4.446, 4.446, 3.572], [6.67, 6.67, 3.572], [-0.002, 6.671, 5.092], [2.224, 0.001, 5.146], [0.002, 2.221, 5.157], [2.223, 4.446, 5.081], [-0.006, 4.435, 6.692], [2.229, 6.682, 6.694], [-0.015, 0.003, 6.703], [2.211, 2.208, 6.717], [-0.035, 2.224, 8.361], [2.271, 4.445, 8.098], [0.047, 6.64, 8.133], [2.227, -0.002, 8.313], [0.041, -0.039, 9.869], [2.175, 2.175, 9.868], [0.06, 4.38, 10.078], [2.197, 6.705, 9.989], [-0.845, 7.099, 12.092], [2.413, 0.048, 11.75], [-0.023, 2.217, 11.717], [2.23, 4.924, 12.056], [4.448, 11.112, 5.156], [6.68, 4.448, 5.12], [4.456, 6.672, 5.104], [6.671, 8.897, 5.166], [4.442, 8.897, 6.716], [6.664, 11.111, 6.724], [4.455, 4.432, 6.691], [6.662, 6.688, 6.692], [4.445, 6.657, 8.181], [6.675, 8.912, 8.353], [4.444, 11.101, 8.337], [6.66, 4.478, 8.19], [4.306, 4.347, 10.032], [6.75, 6.735, 9.88], [4.407, 8.801, 9.913], [6.546, 11.269, 9.888], [4.205, 10.97, 11.735], [7.157, 4.215, 12.1], [5.47, 6.999, 12.086], [6.701, 9.137, 11.532], [2.217, 6.807, 12.116], [0.045, 6.654, 10.24], [2.101, 4.372, 10.145], [6.371, 4.492, 10.261], [-4.892, 4.097, 12.134], [4.51, 6.591, 10.275], [0.009, 0.13, 11.934], [-2.03, 5.884, 13.124], [4.457, 8.808, 12.052], [6.477, 2.278, 12.05], [0.315, 4.187, 12.255], [2.085, 2.005, 11.935]], "held_atoms": [0, 1, 2, 3, 4, 5, 6, 7, 8, 9, 10, 11, 12, 13, 14, 15], "kicked_atoms": [35, 56], "direction_of_the_kick": [0, 0, 1], "moves_of_over_0.2_Å_by_the_end_of_the_trial_at_9.609_eV": {"Mo 25": [-0.03, 0.02, 0.21], "Mo 29": [0.1, 0.24, 0.23], "Mo 33": [-0.18, 0.05, -0.14], "Mo 34": [0.42, -0.33, 0.16], "Mo 35": [0.22, 0.2, 3.84], "Mo 50": [0.07, 0.18, -0.04], "Mo 52": [0.15, 0.01, 0.23], "Mo 53": [-0.39, 0.1, 0.14], "Mo 54": [-0.32, -0.01, -0.02], "N 56": [0.41, -0.1, 4.19], "N 58": [0.09, 0.09, 0.22], "N 59": [0.29, -0.03, -0.01], "N 60": [0.78, -0.15, 0.05], "N 61": [-0.17, -0.19, 0.05], "N 62": [0.04, -0.21, 0.18], "N 63": [-0.3, 0.14, 0.04], "N 65": [0.18, -0.19, 0.07], "N 66": [-0.51, -0.38, -0.06], "N 67": [0.29, 0.09, 0.28]}}, "run_times": ["r²SCAN relaxation in VASP (68 atoms): 2,401 s on 32 vCPUs (AMD EPYC).", "single point in VASP (r²SCAN), 6 runs (66 to 68 atoms): 313 to 1,065 s each on 32 vCPUs (AMD EPYC, Intel Xeon).", "single points of a free atom or molecule in VASP, in several spin states (r²SCAN), 3 runs (2 atoms): 281 to 327 s each on 16 vCPUs (AMD EPYC, Intel Xeon).", "a leg of a r²SCAN trajectory in VASP, 16 runs (68 atoms): 2,388 to 10,241 s each on 32 vCPUs (AMD EPYC, Intel Xeon).", "single points in VASP (r²SCAN, r²SCAN+rVV10, PBEsol, RPBE), 2 runs (66 to 68 atoms): 269 to 305 s each on 32 vCPUs (AMD EPYC).", "single points of a free atom or molecule in VASP, in several spin states (r²SCAN, r²SCAN+rVV10, PBEsol, RPBE) (2 atoms): 295 s on 16 vCPUs (AMD EPYC).", "r²SCAN single point in VASP, with Bader's charges by critic2 (68 atoms): 259 s on 32 vCPUs (AMD EPYC)."]}